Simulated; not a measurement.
{"formula": "RbLaO2", "space_group": "R-3m", "property": "large polarons", "method": {"name": "r²SCAN, by Fröhlich's model and Feynman's solution of it, from the band masses, the Born charges and the vibrations at Γ", "program": "dft", "known_error": "In our tests on six simple semiconductors and halides, the electrons' coupling lay within 20% of the value that follows from measurements in five (listed by Devreese, arXiv:cond-mat/0004497) and was half of it in CuCl (whose measured phonon we took from memory), and holes, edges of d or f bands and compounds of Pb, Bi or Po weren't tested."}, "notes": ["Masses are in electron masses, at the polar phonons' energy from each band edge, and α is the Fröhlich coupling. The model leaves out short-range forces, which can trap a carrier whatever its α.", "Here k is in the reciprocal vectors of the cell that is given.", "The remaining notes are on the crystal's structure and ground state.", "The gap in r²SCAN is typically 20 to 30% too narrow, by our tests."], "structure": {"cell": {"a": 3.738, "c": 19.607}, "sites": [["Rb", "3a", 0, 0, 0], ["La", "3b", 0, 0, 0.5], ["O", "6c", 0, 0, 0.2275]], "relaxed_in": "r²SCAN", "starting_structure": "a measured one from the Crystallography Open Database"}, "values": {"electron_frohlich_coupling": 3.06, "electron_polaron_binding_meV": 175, "electron_polaron_mass_m_e": 1.4, "hole_frohlich_coupling": null, "hole_polaron_binding_meV": null, "hole_polaron_mass_m_e": null, "mean_longitudinal_polar_phonon_meV": 55}, "ground_state": {"method": "r²SCAN", "program": "dft", "energy_above_hull_meV_per_atom": 0, "magnetic_order": "none"}, "notes_on_the_results": {"notes": ["ε∞ is 3.53 and ε₀ is 18.7, and 1/ε∞ − 1/ε₀, as a mean over directions, is 0.228. The longitudinal polar modes that screen most lie at about 57 meV.", "Electrons, at the zone-boundary point k = (0, 0.5, 1): the conductivity mass is 0.69, and α uses ⟨√m⟩² = 0.72. Summed over the polar modes, α is 3.06, and with a mean phonon of 55 meV the length √(ħ/2mω) is 9.8 Å. The polaron is bound by 175 meV, and its mass is 1.4.", "Holes, at the zone-boundary point k = (0, 0.5, 1): the conductivity mass is 1.4, and α uses ⟨√m⟩² = 1.9, over 2 bands. Summed over the polar modes, α is 4.99, and with a mean phonon of 55 meV the length √(ħ/2mω) is 6.1 Å. The polaron is bound by 293 meV, and its mass is 8.7. With the band's anisotropy, the coupling is taken to add to the polaron's mass as α = 5.81 would in a round band. The bands' mixing, which is left out, would make the polaron heavier. By direction and band, the masses run from about 0.72 to 5.5 or more, so one mass stands for them only roughly. The polaron's mass is unsure, since at so strong a coupling it rises steeply with any error in α, and the carrier may trap itself. None of these numbers for the holes counts as a value, since in r²SCAN another valley at a point near k = (0.29, 0.29, 0.01), or a flat stretch of the band, lies within 0.05 eV of their edge, and the model leaves that out."]}, "run_times": {"this_property": ["r²SCAN DFPT Γ-point phonons, permittivity and Born charges with their ground state (4 atoms, 108 k-points, further k-points of its own for the field's response): 24 s on 4 vCPUs (Intel Xeon).", "r²SCAN single point with band energies, 3 runs (4 atoms, 108 k-points): from 6 s (bands at 98 k-points) to 11 s (bands at 15 k-points) on 4 vCPUs (Intel Xeon), summing to 24 s.", "Together these used 3.2 vCPU-minutes."]}}